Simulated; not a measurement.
{"formula": "Pd8PtAu3", "space_group": "P-1", "property": "orbital make-up of the electronic states", "method": {"name": "r²SCAN, with Löwdin's projections of the states", "program": "our DFT code", "known_error": "In our tests on 61 crystals, our DFT code and VASP agreed within 0.05 eV on a centre and 1 point on a share nine times in ten, but another choice of orbitals often changes a share by 10 to 60% of itself, and typically moves a centre by 0.1 eV, or by 0.3 for an early metal's d and 0.7 for a metal's p."}, "notes": ["Our DFT code projects the states on free atoms' orbitals, made orthogonal by Löwdin's method, and our own script averages over energy, so counts and shares are approximate.", "A shell's centre is the mean energy of the middle 80% of its filled states, over all its element's atoms, and its marks are the means around their 10% and 90% points. Its count includes its share of the bonds, so a formally empty shell has one too.", "Energies are from the Fermi level, and states are counted down to −12 eV. A shell may have gaps between its marks, so its centre is a mean and needn't be a level. Weight in a distant band can pull a mark far out, and the centre too.", "Densities of states are of both spins, and are converged to about 5%, except beside narrow peaks and in dips. Those at the Fermi level are averaged over about 0.1 eV, so beside a steep edge they take in its tail.", "The rest of the states lies in shells that aren't named, such as most elements' outer s, or in no orbital, as between the atoms. Most metals' empty p shells aren't projected on, so their neighbours' counts and shares take in part of that weight.", "These states are calculated without spin–orbit coupling, which would split Au 5d and Pt 5d."], "caution": "The crystal's structure or ground state is in some doubt; see the notes after the results.", "values": {"filled_shells": {"Pd 4d": {"electrons_per_atom": 9.3, "centre_eV": -2.29, "lower_mark_eV": -4.8, "upper_mark_eV": -0.4}, "Pt 5d": {"electrons_per_atom": 9.0, "centre_eV": -2.79, "lower_mark_eV": -5.0, "upper_mark_eV": -0.4}, "Au 5d": {"electrons_per_atom": 9.7, "centre_eV": -4.02, "lower_mark_eV": -5.5, "upper_mark_eV": -1.3}}, "states_at_the_fermi_level_per_eV_per_atom": 1.14, "mean_states_per_eV_per_atom_in_ranges_from_the_fermi_level": {"−1.5 to 0 eV": 1.75, "−0.3 to 0 eV": 1.8, "0 to 0.3 eV": 0.82, "0 to 1.5 eV": 0.38}, "shares_at_the_fermi_level_percent": {"Pd 4d": 74, "Pt 5d": 12, "Au 5d": 8, "the rest": 7}, "states_at_the_fermi_level_per_eV_per_atom_of_its_element": {"Pd 4d": 1.26, "Pt 5d": 1.65, "Au 5d": 0.34}}, "structure": {"cell": {"a": 4.855, "b": 4.852, "c": 8.413, "alpha": 89.97, "beta": 106.64, "gamma": 99.47}, "sites": [["Pd", "2i", -0.0011, 0.5038, 0.1629], ["Pd", "2i", 0.0008, 0.001, 0.6691], ["Pd", "2i", 0.4997, 0.2478, 0.5837], ["Pd", "2i", 0.5002, 0.2467, 0.9173], ["Pt", "1a", 0, 0, 0], ["Au", "1g", 0, 0.5, 0.5], ["Au", "2i", 0.4975, 0.2514, 0.2492]], "relaxed_in": "r²SCAN", "starting_structure": "a calculated one from the Alexandria database"}, "ground_state": {"method": "r²SCAN", "program": "our DFT code", "energy_above_hull_meV_per_atom": 19, "magnetic_order": "ferromagnetic", "kind_of_order_is_decided_in_this_method": false}, "notes_on_the_results": {"notes": ["Within 1.5 eV of the Fermi level the density of states, per eV and atom and averaged over about 0.1 eV, is highest (2.26) at −0.35 eV. Within 1.5 eV of the Fermi level it is lowest (0.25) at +0.85 eV.", "The remaining notes are on the crystal's structure and ground state.", "The magnetic order is undecided, since the lowest states are too close to rank with confidence. DFT often gives a metal weak moments that the real one lacks, so this one's may not be real.", "The moments vanish in a run with spin–orbit coupling, so the magnetic order that is given may exist only without it."]}, "run_times": {"this_property": ["Our DFT code, r²SCAN single point with density of states (12 atoms, 320 k-points, 1,568-point k-mesh for the density of states, spin-polarised): 8.5 min on 16 vCPUs (Intel Xeon)."]}}